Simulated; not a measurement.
{"film": "amorphous In–Ga–Zn oxide (In:Ga:Zn = 1:2:1)", "defect": "one H in an oxygen vacancy", "method": "Plane-wave PAW DFT in VASP 6.6.1, with the potentials In_d, Ga_d_GW, Zn, O and H, at 450 eV, in a periodic amorphous cell of about 72 metal atoms, made self-consistent at the one k-point (¼, ¼, ¼). Each run begins with a rough one in PBEsol, which in a charged cell gives a BRMIX warning, as it starts from neutral atoms. Every run is a single point at a structure that r²SCAN relaxed in our DFT code, in a cell that a learned potential had quenched. A defect's structure is a minimum from a search about one site. It needn't be the lowest there, nor its charge the stable one. The cell has one defect for about 100 O, and a uniform background cancels any charge. Its O are matched to the perfect film's by the least movement, which also names any vacant site, and a distance from the defect is from the nearest of that site and its H. r²SCAN and LAK are meta-GGAs, and HSE06 is a screened hybrid. A quadrupole coupling, as NMR sees it, is C_Q = eQV_zz/h, where V_zz is the largest principal value in size of the electric field gradient at the nucleus, with the atoms at rest and no spin. η is that tensor's asymmetry, from 0 to 1, and near 1 the sign of C_Q means little. Q is 2.85783 for ²H, −25.58 for ¹⁷O, 772 for ¹¹⁵In, 107 for ⁷¹Ga and 122 for ⁶⁷Zn, in mb (Pyykkö, Mol. Phys. 116, 1328, 2018), the last good to 8%. The cores are frozen, so their polarisation is left out. The atoms described are any H, any hydroxyl's O, the nearest metal to any H on metal and, where electrons are trapped, the nearby metal or pair of metals whose spheres gain most s electrons in r²SCAN. Beside an H, those must also match the metals that hold the electrons in our DFT code. If that leaves no O or no metal, the most changed one is added, which is that within 4 Å whose 1s level the defect moves most, up or down. In, Ga and Zn count as bonded to O within 2.65, 2.35 and 2.5 Å, and to H within 2.45, 2.2 and 2.25, and H to O within 1.3.", "film's_making": "The film is modelled by 8 cubic, periodic and stoichiometric cells of 171 atoms, with no surface and no hydrogen of their own. A learned potential cooled each from a melt, at 10 K/ps from 1,900 to 700 K, at no pressure. r²SCAN relaxed the cells to zero pressure, though a cube keeps a shear stress of about 1 GPa, and aged them: it put a vacancy (neutral, and +2) or a proton at each O, or a hydride beside each metal atom, relaxed, undid that and relaxed again, and kept any form that was over 0.04 eV lower with no O–O or metal–metal bond. A wider search can still find lower ones. A sputtered or ALD film isn't made so, and its structure may differ.", "known_errors": "Against PySCF's r²SCAN with all electrons in 11 small molecules, the gradients at In, Ga and Zn were on average 10 to 12% too small with the usual potentials, and 2 to 4% with semicore ones, which free the next s and p shells. With either they were about 4% too small at O, and 3% too large at H. In four cells of amorphous InGaZnO₄, semicore potentials raised In's by 10%, Ga's by 9% and Zn's by 4%. No value here is corrected for that. In five defects' cells with the usual potentials, a cutoff of 600 eV or four k-points moved an element's in r²SCAN by under 1% on average. No larger cell was tried, and no second code has repeated a film.", "lab_check": "Against seven measured couplings of Zn, Ga and O in crystalline oxides and hydroxides, r²SCAN's median miss was 20%, which misses our bar of 15%, LAK's 20% and HSE06's 18%. r²SCAN's were 20 to 26% too small at three Ga, 43% at the one Zn, and up to 17% too large at three O. With semicore potentials, which we tried afterwards, its median miss was 18%. We found none at In or H, or in a film.", "series": "Quadrupole couplings: single H atoms in oxygen vacancies in amorphous In–Ga–Zn oxide (In:Ga:Zn = 1:2:1)", "cell": {"name": "cell 6, site 138", "atoms_with_no_defect": "In18 Ga36 Zn18 O99", "side_Å": 13.02, "film's_density_g/cm³": 5.66}, "charge": "+1", "hydrogen_is": "H on metal", "metals_about_the_vacant_site_in_the_perfect_film": "InGa2", "atoms_within_4_Å_of_the_defect_or_described_below,_by_their_numbers_in_this_cell,_xyz_in_Å": "the vacant site: -0.04 0.25 0.30; H 170: 0.00 0.00 0.00; Ga 26: -0.89 -1.25 0.18; O 137: 2.48 0.64 -0.22; In 16: 1.31 1.22 -1.86; O 126: -1.03 -0.38 2.77; O 129: -2.67 -0.61 0.60; Ga 51: 2.56 0.16 1.56; O 73: 0.94 -0.74 -2.64; O 111: -1.48 -2.16 -1.38; O 136: -0.53 -2.76 1.14; Ga 29: -2.15 1.11 2.32; Zn 56: -1.38 2.85 -0.74; O 113: -2.10 1.29 -1.89; O 151: 0.40 2.99 -1.21; O 93: -2.64 2.11 0.73; Ga 30: -3.18 0.75 -0.51; O 163: 1.84 1.23 2.80; O 157: 2.18 -1.63 1.86; Zn 58: 0.29 0.64 3.80; O 100: -1.18 2.29 3.27; In 12: -0.04 -2.69 -2.79", "nuclei": [{"nucleus": "²H of atom 170", "is": "an H on metal", "neighbours_(and_how_many_O_each_metal_has)": "Ga at 1.54 Å (3 O); nearest O at 2.57 and 2.80 Å", "C_Q_MHz": {"r²SCAN": 0.083, "LAK": 0.086, "HSE06": 0.083}, "η": {"r²SCAN": 0.03, "LAK": 0.03, "HSE06": 0.03}}, {"nucleus": "¹⁷O of atom 73", "is": "the most changed O within 4 Å", "neighbours_(and_how_many_O_each_metal_has)": "In at 2.14 Å (5 O), In at 2.17 Å (6 O), Zn at 2.18 Å (5 O), In at 2.19 Å (6 O)", "from_the_defect_Å": 2.9, "in_the_perfect_film": "In at 2.07 Å (5 O), In at 2.09 Å (6 O), In at 2.12 Å (6 O)", "moved_from_there_Å": 0.54, "in_the_perfect_film_in_r²SCAN": {"C_Q_MHz": 4.87, "η": 0.71}, "C_Q_MHz": {"r²SCAN": -3.34, "LAK": -3.09, "HSE06": -3.51}, "η": {"r²SCAN": 0.86, "LAK": 0.87, "HSE06": 0.89}}, {"nucleus": "⁷¹Ga of atom 26", "is": "the nearest metal to an H on metal", "neighbours": "O at 1.83, 1.90 and 1.93 Å; H at 1.54 Å; nearest metal Zn at 2.82 Å", "from_the_defect_Å": 1.54, "in_the_perfect_film": "O at 1.82, 1.82, 1.86 and 1.92 Å; nearest metal Zn at 2.80 Å", "moved_from_there_Å": 0.15, "in_the_perfect_film_in_r²SCAN": {"C_Q_MHz": 24.6, "η": 0.84}, "C_Q_MHz": {"r²SCAN": -32.7, "LAK": -32.4, "HSE06": -33.5}, "η": {"r²SCAN": 0.6, "LAK": 0.6, "HSE06": 0.59}}], "other_atoms_within_4_Å": {"columns": "the atom (and its neighbours), its distance from the defect in Å, C_Q in MHz in the perfect film in r²SCAN, the same here in r²SCAN, LAK and HSE06, and η here in r²SCAN", "rows": ["O 137 (InGa2) 2.57 4.17 5.62 5.23 5.85 0.59", "In 16 (5 O) 2.58 338 314 311 329 0.17", "O 126 (Ga2Zn) 2.74 -4.80 -4.66 -4.52 -4.80 0.69", "O 129 (Ga2Zn) 2.78 4.57 4.04 3.87 4.14 0.33", "Ga 51 (4 O) 2.89 16.3 35.8 35.9 37.2 0.47", "O 111 (InGa2) 2.96 5.59 5.75 5.39 5.98 0.41", "O 136 (GaZn2) 3.04 4.83 5.08 4.89 5.18 0.58", "Ga 29 (4 O) 3.04 18.3 18.8 18.8 19.3 0.77", "Zn 56 (4 O) 3.10 -32.8 -28.6 -28.8 -30.0 0.64", "O 113 (Ga2Zn) 3.11 -4.62 -4.84 -4.63 -4.99 0.79", "O 151 (InGaZn) 3.15 5.32 5.23 4.93 5.38 0.56", "O 93 (InGa2Zn) 3.22 2.50 1.72 1.54 1.91 0.87", "Ga 30 (4 O) 3.28 14.5 17.6 17.5 18.2 0.59", "O 163 (GaZn2) 3.28 5.80 5.22 4.77 5.41 0.84", "O 157 (InGa2) 3.30 5.85 4.40 4.04 4.63 0.45", "Zn 58 (5 O) 3.54 -14.2 15.6 16.0 16.1 0.69", "O 100 (InGaZn) 3.78 -4.47 -4.91 -4.56 -5.23 0.65", "In 12 (6 O) 3.88 -215 -124 -123 -132 0.34"]}, "run_times": ["r²SCAN ground state, with core levels and field gradients, in VASP, 2 runs (171 atoms): 638 to 1,251 s each on 16 vCPUs (AMD EPYC, Intel Xeon).", "LAK ground state, with core levels and field gradients, in VASP (171 atoms): 868 s on 16 vCPUs (Intel Xeon).", "HSE06 ground state, with core levels and field gradients, in VASP (171 atoms): 2,811 s on 16 vCPUs (AMD EPYC)."]}